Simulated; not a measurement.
{"formula": "MgIn2Te4", "space_group": "R-3m", "property": "phonon spectrum", "method": {"name": "harmonic phonons by finite displacements in r²SCAN+rVV10", "program": "The DFT code for the forces and phonopy 4.13 for the interpolation, with our own scripts for the force constants and sums", "known_error": "In our tests of r²SCAN on insulators without moments, the highest optical frequency at Γ, without any longitudinal shift, was typically 1.3% from the measured one (91 crystals) and the entropy at 298 K 1.2% (62), with nine in ten within about 6 and 4%, but one soft polar mode was 30% too low."}, "notes": ["The force constants are from frozen waves at 4 distinct wavevectors, on a superlattice that is at least 8 Å across.", "The LO–TO splitting is from Born charges and ε∞ found by perturbation theory with r²SCAN.", "The optical frequencies at Γ are without the shift of the longitudinal modes.", "The sums over the modes are given whether or not the crystal survives to each temperature, and leave out anharmonicity and thermal expansion.", "An instability between the calculated wavevectors could be missed, as could a weak one to a uniform strain.", "The Debye temperature is that of a Debye spectrum with the same mean frequency, and can lie far from the usual one, which rests on the sound waves.", "The dispersion's lines are in the reciprocal axes of the conventional cell, and run from Γ up to the wave that doubles the primitive cell. A point with * is interpolated, which is least sure for the lowest branches, and can make a real mode imaginary. At ζ = 0 the longitudinal modes have their shift for that direction. On a superlattice under 10 Å across, a low mode with * can be off by half or more, as one was in our test of HfVGe. Here the interpolation may well make the lowest modes too soft.", "Wavevectors q are in the reciprocal axes of the conventional cell.", "The values leave out spin–orbit coupling.", "The remaining notes are on the crystal's structure and ground state.", "Without spin–orbit coupling, a narrow gap in r²SCAN+rVV10 of a compound of Sb, Te, Hg or Tl can be too wide as well as too narrow.", "With spin–orbit coupling a gap in r²SCAN+rVV10 is usually too narrow, so it needn't be nearer the real one than the gap without."], "caution": "Some of these results are doubtful; see the notes after them.", "values": {"has_imaginary_modes": false, "highest_frequency_cm-1": 250, "optical_frequencies_at_gamma_cm-1": [23, 23, 24, 24, 61, 70, 70, 116, 135, 138, 138, 138, 138, 201, 214, 219, 219, 228], "highest_longitudinal_frequency_at_gamma_cm-1": 241, "frequencies_at_zone_boundary_cm-1": {"q = (0, 0, 3/2)": [12, 12, 18, 18, 23, 25, 25, 54, 70, 70, 118, 134, 138, 138, 138, 138, 208, 214, 219, 219, 237], "q = (1/2, 0, 1/2)": [35, 43, 44, 51, 52, 60, 73, 74, 80, 105, 130, 131, 137, 139, 151, 154, 166, 193, 196, 218, 250], "q = (0, 1/2, 1)": [35, 41, 46, 50, 54, 62, 70, 76, 80, 105, 129, 132, 137, 139, 150, 154, 166, 192, 196, 218, 249]}, "dispersion_cm-1": {"(ζ, 0, 0)": {"ζ = 0": [0, 0, 0, 23, 23, 24, 24, 61, 70, 70, 116, 135, 138, 138, 138, 152, 201, 214, 219, 228, 241], "ζ = 3/8*": [32, 41, 41, 42, 48, 61, 73, 79, 80, 100, 125, 129, 137, 139, 152, 155, 174, 194, 198, 218, 249], "ζ = 3/4*": [24, 28, 32, 37, 39, 56, 66, 73, 76, 87, 119, 128, 137, 138, 150, 158, 195, 197, 202, 218, 248], "ζ = 9/8*": [13, 17, 25, 29, 30, 37, 44, 59, 72, 75, 117, 131, 137, 138, 144, 151, 202, 208, 219, 221, 240], "ζ = 3/2": [35, 41, 46, 50, 54, 62, 70, 76, 80, 105, 129, 132, 137, 139, 150, 154, 166, 192, 196, 218, 249]}, "(ζ, ζ, 0)": {"ζ = 0": [0, 0, 0, 23, 23, 24, 24, 61, 70, 70, 116, 135, 138, 138, 138, 152, 201, 214, 219, 228, 241], "ζ = 1/6*": [28, 37, 41, 46, 46, 56, 63, 70, 80, 91, 119, 127, 139, 140, 150, 157, 187, 195, 201, 222, 246], "ζ = 1/4*": [40, 42, 49, 58, 58, 69, 72, 74, 79, 101, 124, 127, 142, 144, 149, 150, 167, 192, 195, 225, 241], "ζ = 1/3*": [44, 45, 46, 53, 67, 75, 75, 84, 85, 97, 126, 126, 144, 145, 146, 147, 161, 192, 192, 232, 232], "ζ = 1/2": [35, 41, 46, 50, 54, 62, 70, 76, 80, 105, 129, 132, 137, 139, 150, 154, 166, 192, 196, 218, 249]}, "(0, 0, ζ)": {"ζ = 0": [0, 0, 0, 23, 23, 24, 24, 61, 70, 70, 116, 135, 138, 138, 138, 138, 208, 214, 219, 219, 237], "ζ = 3/8*": [4, 4, 8, 22, 22, 24, 24, 60, 70, 70, 116, 135, 138, 138, 138, 138, 208, 214, 219, 219, 237], "ζ = 3/4*": [7, 7, 15, 20, 20, 25, 25, 58, 70, 70, 117, 135, 138, 138, 138, 138, 208, 214, 219, 219, 237], "ζ = 9/8*": [11, 11, 19, 19, 21, 25, 25, 55, 70, 70, 118, 135, 138, 138, 138, 138, 208, 214, 219, 219, 237], "ζ = 3/2": [12, 12, 18, 18, 23, 25, 25, 54, 70, 70, 118, 134, 138, 138, 138, 138, 208, 214, 219, 219, 237]}}, "density_of_states": {"bin_width_cm-1": 20, "percent_of_modes": [1, 9, 16, 15, 4, 3, 14, 13, 3, 9, 5, 3, 4]}, "mean_frequency_cm-1": 117, "mean_frequency_by_element_cm-1": {"Mg": 198, "In": 115, "Te": 97}, "debye_temperature_of_the_mean_frequency_K": 224, "widest_gap_cm-1": 11, "branch_groups": [{"branches": 10, "range_cm-1": [0, 105], "kinetic_energy_percent": {"Te": 71, "In": 26}}, {"branches": 11, "range_cm-1": [116, 250], "kinetic_energy_percent": {"Te": 45, "In": 31, "Mg": 24}}], "zero_point_energy_meV_per_atom": 21.7, "vibrational_free_energy_meV_per_atom": {"50 K": 20, "100 K": 12, "200 K": -17, "298 K": -58, "600 K": -227, "1000 K": -511}, "vibrational_entropy_J_per_K_mol_atoms": {"50 K": 9.1, "100 K": 20.1, "200 K": 35.0, "298 K": 44.5, "600 K": 61.6, "1000 K": 74.3}, "isochoric_heat_capacity_J_per_K_mol_atoms": {"50 K": 12.2, "100 K": 19.3, "200 K": 23.2, "298 K": 24.1, "600 K": 24.7, "1000 K": 24.9}, "isochoric_specific_heat_at_298_K_J_per_g_K": 0.221, "mean_on_site_force_constant_N_per_m": {"Mg": 61, "In": 114, "Te": 91}, "rms_displacement_along_one_axis_at_298_K_Å": null, "rms_displacement_along_one_axis_at_0_K_Å": null, "rms_displacement_by_axis_at_298_K_Å": null}, "structure": {"cell": {"a": 4.381, "c": 43.156}, "sites": [["Mg", "3a", 0, 0, 0], ["In", "6c", 0, 0, 0.2365], ["Te", "6c", 0, 0, 0.1275], ["Te", "6c", 0, 0, 0.2993]], "relaxed_in": "r²SCAN+rVV10", "starting_structure": "a guess, made by putting other elements into a known structure and scaling its cell"}, "ground_state": {"method": "r²SCAN+rVV10", "program": "dft", "energy_above_hull_meV_per_atom": 11, "magnetic_order": "none"}, "notes_on_the_results": {"notes": ["No mode is imaginary at the wavevectors that were calculated. Between them the interpolation dips to 4i cm⁻¹ in a few modes, which is probably its own error.", "The zone's boundary is listed only where a wave doubles the cell. The softest mode there has 76% of its kinetic energy on Te and 18% on In, and moves the atoms mostly perpendicular to c.", "The displacements are unsettled and may be far off, and the sums at 50 to 200 K are less sure than the rest, since they rest on the longest waves, which the interpolation makes too soft.", "The remaining notes are on the crystal's structure and ground state.", "The crystal lies 11 meV per atom above another structure of this formula, one from the Materials Project in space group I-4."]}, "run_times": {"this_property": ["r²SCAN+rVV10 single point (7 atoms, 392 k-points): 29 s on 4 vCPUs (Intel Xeon).", "r²SCAN+rVV10 single point, 28 runs: from 11 s (7 atoms, 392 k-points) to 2.0 min (14 atoms, 196 k-points) on 16 vCPUs, summing to 26 min.", "r²SCAN DFPT permittivity and Born charges with their ground state (7 atoms, 196 k-points, further k-points of its own for the field's response): 54 s on 16 vCPUs (Intel Xeon).", "phonopy, phonon spectrum and thermal properties from given force constants (7 atoms): 2 s on 4 vCPUs (AMD EPYC).", "phonopy, phonon density of states from given force constants (7 atoms): 2 s on 4 vCPUs (AMD EPYC).", "phonopy, phonon dispersion from given force constants (7 atoms): 2 s on 4 vCPUs (AMD EPYC).", "Together these used 7.1 vCPU-hours."]}}